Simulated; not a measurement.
{"material": "amorphous SiO₂/largely crystalline HfO₂ with an oxide layer of 75% Ti and 25% Dy", "family": "dipole layers between amorphous silica and largely crystalline hafnia", "design": {"dopant": "Dy", "codopant": "Ti", "share": 75}, "added_cations_1e14_per_cm2": {"Dy": 1.81, "Ti": 5.44}, "method": "Learned potentials made this structure. NEP89 quenched the two films, and PET-MAD relaxed them, and then, with every mass set to 25 u, melted the middle of the stack at 5000 K, held it at 3200 K for 4.5 ps, cooled it to 1400 K in 9 ps and then to 100 K, and relaxed it. r²SCAN in our DFT code at 500 eV (PAW, Γ point, dipole correction) then relaxed it for up to 12 steps, towards 0.12 eV/Å. Atoms tagged 0 stayed where the potentials put them, and those tagged 2 moved as one body. The undoped stacks' and crystalline oxides' values were calculated beforehand in our DFT code, with the same PAW files. A threshold shift is the vacuum step of a blank, which is the same stack with a layer of HfO₂, less this stack's. The learned potential is poor for open 4f shells, so it melted Y in place of Dy, and only the DFT relaxation tells the two apart. There Dy is trivalent, with its 4f electrons held in the core, so their levels are left out of the gap.", "check_against_measurements": "This method missed its check: for six elements, differences between mean shifts were 0.32 V off, where 0.25 was allowed and predicting no change gives 0.44. That supports a large change's direction, and not its size. The other quantities are unchecked. Measured with Dy alone, in other stacks: about −0.25 V from a 1 nm cap, of which an unknown share reached the interface (Van Elshocht et al., Journal of Vacuum Science and Technology B 27, 209, 2009). Measured with Ti alone, in other stacks: about +0.25 V for 1 nm of its oxide (Maeng et al., Applied Physics Letters 96, 082905, 2010).", "limits": "There is no silicon channel, gate metal or fixed charge, and the layer was put at the interface by hand. The potentials have no explicit long-range electrostatics. PET-MAD's energies favour large dipoles more than r²SCAN's do, so it probably exaggerates differences between layers. The slab's free faces can set its gap. The melt's height is fixed by an assumed volume for each oxide, which the added thickness mostly repeats.", "note": "This is one small glass. Its step scatters from glass to glass by 0.6 to 1.2 V, depending on the layer, so only the mean of many is a prediction. A state's shares are as our DFT code divides it among the atoms, and another division would give other shares.", "caution": "Some of these results are doubtful; see the notes after them.", "zero_of_the_shifts": "The blank only adds HfO₂ to HfO₂, which should shift nothing, yet its vacuum step lies 0.26 ± 0.05 V from that of the stack with no layer, for an unknown cause. So the zero of these shifts is unsure by about that much, and those from the blank were mostly more negative than the measured ones. This layer's mean shift is negative from the blank and positive from the stack with no layer, so the calculation doesn't show which way it moves a threshold.", "threshold_shift_of_all_cells_V": {"mean": -0.011, "standard_error": 0.064, "cells": 127, "mean_from_the_stack_with_no_layer": 0.257}, "r2SCAN": {"vacuum_step_hafnia_less_silica_eV": -1.303, "slab_gap_eV": 2.98, "highest_filled_state_shares": {"O": 0.94, "Si": 0.01, "Hf": 0.02, "Ti": 0.01, "Dy": 0.02}, "lowest_empty_state_shares": {"O": 0.16, "Si": 0.01, "Hf": 0.0, "Ti": 0.83, "Dy": 0.0}, "threshold_shift_V": 0.201, "largest_force_left_eV_per_angstrom": 0.12, "dopants": {"Dy": {"effective_coordination_number": 6.14, "oxygen_bond_angstrom": 2.309, "share_of_its_oxygens_on_Si": 0.38, "share_of_its_oxygens_on_Hf": 0.77}, "Ti": {"effective_coordination_number": 4.29, "oxygen_bond_angstrom": 1.866, "share_of_its_oxygens_on_Si": 0.41, "share_of_its_oxygens_on_Hf": 0.5}}, "Si_O_Si_bridges": 42, "oxygens_on_one_Si": 13, "O_O_bonds": 0}, "structure_from_the_learned_potentials": {"cell_angstrom": [10.5, 10.5, 29.0], "elements": "O Si O Si O O Si Si O Si O Si O O O O Si O O O O Si Si O O O Si O O O O O Si O O O O Si O O O O Si O O Si Si Si O O O Si O O Si O O O O O O Si Si O O O O O Si Si Si Si O O O O O Hf O Hf O Hf O O O O Hf O O O Hf O O O Hf Hf O O O O O Hf O O O Hf O O O O O Hf Hf Hf Hf Hf Hf O O Hf O O O O Hf Hf O Hf O O Hf O Hf O O O O Hf Hf Hf O O O O O O O Ti Ti O Ti O O O Dy Ti O O O O O O Ti O Dy Ti O", "tags": "11000111100000111010100001100110101010001001010000001100100111111111110012121112111122121221121111122122122212211212212221221212222211112212121111111111111111111111111", "positions_angstrom": [[0.015, 4.397, 14.304], [5.943, 2.507, 11.162], [5.775, 4.204, 5.664], [0.482, 7.724, 6.307], [7.397, 4.171, 7.674], [2.47, 3.815, 10.087], [5.516, 10.15, 11.17], [1.271, 9.038, 14.856], [6.849, 3.493, 12.089], [7.151, 4.893, 6.227], [1.87, 5.605, 8.542], [2.647, 4.184, 8.553], [4.549, 8.046, 6.565], [10.038, 4.964, 7.539], [6.702, 2.587, 9.723], [6.234, 5.737, 10.971], [6.056, 6.943, 9.953], [0.224, 9.252, 5.763], [7.521, 7.646, 9.826], [6.677, 8.81, 7.678], [4.347, 2.755, 11.218], [1.114, 0.074, 6.215], [10.056, 5.0, 5.907], [2.691, 8.866, 8.468], [0.391, 0.531, 7.584], [2.952, 6.354, 13.65], [2.729, 2.928, 11.402], [0.072, 7.45, 7.883], [1.223, 1.496, 5.434], [10.099, 5.998, 10.038], [10.217, 0.018, 12.25], [8.544, 4.627, 5.403], [3.396, 8.704, 10.019], [0.797, 4.043, 5.427], [2.365, 3.676, 12.77], [3.434, 2.932, 5.718], [6.688, 10.019, 10.019], [5.918, 7.465, 7.196], [4.088, 4.281, 7.817], [10.306, 6.548, 5.425], [1.196, 0.154, 15.048], [8.363, 1.619, 7.769], [0.286, 5.98, 8.563], [1.663, 1.666, 11.299], [2.669, 10.062, 6.269], [7.026, 5.098, 12.206], [9.507, 0.617, 8.391], [7.537, 9.067, 9.024], [5.611, 6.534, 8.488], [2.092, 7.518, 6.255], [8.942, 9.605, 8.496], [4.738, 3.371, 6.621], [9.785, 2.562, 12.213], [9.901, 1.18, 9.887], [7.131, 2.637, 8.158], [1.788, 3.089, 7.681], [8.674, 5.327, 12.219], [5.706, 2.26, 7.391], [6.842, 6.506, 6.259], [7.851, 9.596, 13.946], [4.002, 10.172, 10.479], [0.048, 1.359, 11.382], [2.122, 7.291, 12.611], [4.815, 7.91, 10.273], [2.453, 7.889, 11.08], [0.357, 3.206, 17.789], [3.656, 3.19, 17.788], [7.43, 3.541, 14.762], [5.96, 4.392, 14.754], [9.819, 6.406, 11.586], [1.808, 2.898, 6.043], [3.081, 8.616, 6.903], [9.014, 8.151, 19.735], [2.102, 9.137, 23.593], [9.223, 2.933, 19.872], [5.603, 9.135, 23.589], [5.56, 0.348, 19.934], [0.277, 7.168, 19.501], [9.11, 5.659, 20.002], [3.853, 2.738, 23.155], [8.108, 2.839, 17.709], [3.856, 1.796, 19.415], [7.389, 8.522, 17.927], [4.65, 3.509, 14.417], [3.856, 4.207, 21.764], [7.355, 4.206, 21.773], [5.538, 4.445, 17.954], [2.111, 6.694, 23.538], [5.642, 8.14, 19.766], [0.352, 4.21, 21.777], [7.352, 2.733, 23.16], [2.107, 2.937, 19.692], [3.867, 5.75, 17.923], [9.102, 6.693, 23.544], [3.887, 6.992, 19.514], [0.492, 1.798, 19.432], [2.116, 8.134, 19.587], [1.832, 2.621, 15.381], [2.145, 5.614, 19.875], [2.106, 3.886, 23.585], [7.357, 1.481, 21.574], [5.612, 9.582, 18.326], [3.861, 6.736, 21.579], [0.345, 1.484, 21.579], [9.278, 0.372, 16.778], [5.605, 5.325, 22.061], [0.35, 9.456, 21.779], [7.356, 6.734, 21.582], [0.27, 5.775, 18.036], [3.851, 9.456, 21.772], [9.101, 3.885, 23.593], [9.224, 4.388, 18.418], [2.042, 4.506, 18.101], [3.854, 7.987, 23.166], [2.194, 9.525, 18.097], [0.352, 7.989, 23.173], [9.103, 5.326, 22.069], [2.148, 0.331, 19.886], [5.604, 1.442, 23.525], [7.353, 7.986, 23.169], [3.852, 1.481, 21.573], [9.112, 0.342, 19.676], [7.355, 9.453, 21.775], [5.604, 6.692, 23.539], [7.543, 1.721, 16.116], [0.351, 2.738, 23.163], [5.916, 0.72, 15.149], [5.604, 0.069, 22.056], [0.355, 6.736, 21.587], [9.101, 9.137, 23.597], [2.101, 0.073, 22.062], [5.6, 3.884, 23.586], [7.354, 6.971, 19.467], [10.254, 8.517, 14.619], [5.693, 2.887, 19.426], [2.264, 5.135, 16.043], [2.101, 1.446, 23.53], [9.101, 0.073, 22.063], [7.431, 1.803, 19.436], [2.106, 5.326, 22.063], [7.43, 5.435, 18.071], [9.099, 1.443, 23.536], [6.03, 1.049, 11.823], [5.562, 5.598, 19.873], [9.398, 2.057, 14.995], [3.942, 0.444, 17.816], [7.021, 0.544, 17.85], [1.865, 4.259, 14.454], [0.428, 1.413, 16.064], [6.339, 5.527, 13.59], [9.184, 3.382, 13.723], [1.166, 0.821, 17.668], [1.992, 8.705, 13.44], [9.177, 7.857, 11.904], [4.097, 2.0, 15.866], [9.38, 9.173, 13.148], [3.98, 8.377, 17.889], [2.107, 8.504, 16.136], [5.897, 2.841, 16.69], [5.567, 5.353, 16.024], [0.741, 6.422, 12.363], [0.184, 8.846, 18.094], [6.041, 9.594, 14.216], [5.313, 8.448, 15.303], [3.81, 6.872, 15.774], [8.966, 9.61, 18.204], [5.463, 9.224, 12.499]]}, "structure_after_r2SCAN": {"cell_angstrom": [10.5, 10.5, 29.0], "elements": "O Si O Si O O Si Si O Si O Si O O O O Si O O O O Si Si O O O Si O O O O O Si O O O O Si O O O O Si O O Si Si Si O O O Si O O Si O O O O O O Si Si O O O O O Si Si Si Si O O O O O Hf O Hf O Hf O O O O Hf O O O Hf O O O Hf Hf O O O O O Hf O O O Hf O O O O O Hf Hf Hf Hf Hf Hf O O Hf O O O O Hf Hf O Hf O O Hf O Hf O O O O Hf Hf Hf O O O O O O O Ti Ti O Ti O O O Dy Ti O O O O O O Ti O Dy Ti O", "tags": "11000111100000111010100001100110101010001001010000001100100111111111110012121112111122121221121111122122122212211212212221221212222211112212121111111111111111111111111", "positions_angstrom": [[0.51, 4.595, 14.116], [6.015, 2.448, 11.122], [5.775, 4.204, 5.664], [0.482, 7.724, 6.307], [7.397, 4.171, 7.674], [2.492, 3.854, 10.09], [5.564, 10.098, 11.207], [1.614, 9.225, 14.634], [6.838, 3.479, 12.042], [7.151, 4.893, 6.227], [1.87, 5.605, 8.542], [2.647, 4.184, 8.553], [4.549, 8.046, 6.565], [10.038, 4.964, 7.539], [6.816, 2.514, 9.722], [6.357, 5.696, 10.911], [6.115, 6.92, 9.941], [0.224, 9.252, 5.763], [7.566, 7.638, 9.793], [6.677, 8.81, 7.678], [4.426, 2.621, 10.962], [1.114, 0.074, 6.215], [10.056, 5.0, 5.907], [2.691, 8.866, 8.468], [0.391, 0.531, 7.584], [3.077, 6.29, 13.422], [2.846, 2.822, 11.262], [0.072, 7.45, 7.883], [1.223, 1.496, 5.434], [10.097, 6.025, 10.024], [10.381, 0.04, 12.165], [8.544, 4.627, 5.403], [3.461, 8.689, 9.976], [0.797, 4.043, 5.427], [2.608, 3.514, 12.672], [3.434, 2.932, 5.718], [6.712, 10.012, 10.035], [5.918, 7.465, 7.196], [4.088, 4.281, 7.817], [10.306, 6.548, 5.425], [1.595, 0.344, 14.731], [8.363, 1.619, 7.769], [0.286, 5.98, 8.563], [1.797, 1.571, 11.114], [2.669, 10.062, 6.269], [7.129, 5.06, 12.168], [9.507, 0.617, 8.391], [7.537, 9.067, 9.024], [5.611, 6.534, 8.488], [2.092, 7.518, 6.255], [8.942, 9.605, 8.496], [4.738, 3.371, 6.621], [10.05, 2.666, 12.07], [9.92, 1.195, 9.86], [7.131, 2.637, 8.158], [1.788, 3.089, 7.681], [8.807, 5.275, 12.172], [5.706, 2.26, 7.391], [6.842, 6.506, 6.259], [8.143, 9.873, 13.965], [4.043, 10.131, 10.534], [0.18, 1.381, 11.282], [2.217, 7.285, 12.458], [4.899, 7.919, 10.298], [2.495, 7.795, 10.918], [0.758, 3.336, 17.497], [4.149, 3.365, 17.537], [7.869, 3.747, 14.458], [6.27, 4.48, 14.77], [9.844, 6.461, 11.56], [1.808, 2.898, 6.043], [3.081, 8.616, 6.903], [9.49, 8.311, 19.456], [2.561, 9.306, 23.276], [9.634, 3.082, 19.563], [6.061, 9.304, 23.272], [6.026, 0.487, 19.574], [0.729, 7.292, 19.202], [9.574, 5.818, 19.694], [4.312, 2.906, 22.839], [8.486, 3.0, 17.397], [4.322, 1.922, 19.114], [7.911, 8.721, 17.594], [4.794, 3.862, 14.315], [4.314, 4.376, 21.448], [7.814, 4.374, 21.457], [5.955, 4.683, 17.752], [2.57, 6.863, 23.221], [6.102, 8.302, 19.329], [0.811, 4.379, 21.46], [7.811, 2.902, 22.843], [2.542, 3.078, 19.371], [4.263, 5.933, 17.696], [9.561, 6.862, 23.228], [4.31, 7.199, 19.245], [0.906, 1.959, 19.132], [2.532, 8.311, 19.353], [2.267, 2.804, 15.28], [2.562, 5.779, 19.588], [2.565, 4.054, 23.268], [7.815, 1.649, 21.257], [6.044, 9.692, 17.811], [4.32, 6.904, 21.262], [0.804, 1.653, 21.262], [9.657, 0.526, 16.519], [6.064, 5.493, 21.745], [0.809, 9.624, 21.463], [7.814, 6.902, 21.266], [0.708, 5.894, 17.74], [4.31, 9.624, 21.456], [9.559, 4.053, 23.276], [9.64, 4.532, 18.125], [2.462, 4.64, 17.842], [4.313, 8.155, 22.849], [2.608, 9.691, 17.849], [0.811, 8.157, 22.856], [9.561, 5.494, 21.752], [2.606, 0.495, 19.587], [6.063, 1.61, 23.208], [7.812, 8.154, 22.853], [4.31, 1.649, 21.257], [9.552, 0.498, 19.335], [7.814, 9.621, 21.458], [6.063, 6.86, 23.222], [7.986, 1.915, 15.796], [0.81, 2.906, 22.846], [6.236, 1.054, 14.827], [6.062, 0.238, 21.739], [0.814, 6.905, 21.271], [9.559, 9.305, 23.28], [2.56, 0.241, 21.745], [6.059, 4.052, 23.269], [7.834, 7.177, 19.157], [10.581, 8.689, 14.51], [6.154, 3.045, 19.089], [2.714, 5.333, 15.856], [2.56, 1.614, 23.213], [9.56, 0.242, 21.746], [7.836, 1.903, 19.098], [2.564, 5.495, 21.746], [7.879, 5.617, 17.799], [9.558, 1.611, 23.22], [6.068, 1.013, 11.858], [6.006, 5.779, 19.59], [9.847, 2.269, 14.809], [4.344, 0.606, 17.49], [7.282, 0.801, 17.42], [2.397, 4.498, 14.217], [0.898, 1.651, 15.799], [6.528, 5.625, 13.522], [9.626, 3.635, 13.561], [1.55, 0.944, 17.399], [2.277, 8.721, 13.238], [9.144, 7.871, 11.937], [4.431, 2.19, 15.645], [9.568, 9.232, 13.1], [4.318, 8.513, 17.615], [2.533, 8.712, 15.859], [6.333, 3.274, 16.173], [5.97, 5.672, 15.892], [0.775, 6.537, 12.298], [0.652, 8.92, 17.757], [6.34, 9.854, 14.163], [5.789, 8.918, 15.576], [4.202, 7.059, 15.662], [9.487, 9.742, 17.868], [5.627, 9.194, 12.564]]}, "notes_on_the_results": {"known_limit": "Where our DFT code holds a lanthanide's 4f shell in the core, it uses pslibrary's PAW files with an added f projector. That projector was set by agreement with VASP, so a repeat in VASP isn't wholly independent. "}, "run_times": ["melt and quench of 2 cells with the learned potential PET-MAD, 64 runs (167 atoms): 2,048 to 5,146 s each on 4 vCPUs (AMD EPYC, Intel Xeon).", "r²SCAN relaxation in our DFT code, 127 runs (167 atoms): 100 to 1,174 s each on 16 vCPUs (AMD EPYC, Intel Xeon).", "HSE06 single point in our DFT code, 4 runs (167 atoms): 507 to 1,115 s each on 16 vCPUs (AMD EPYC, Intel Xeon)."]}